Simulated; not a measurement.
{"formula": "Ti3Ni4P4", "space_group": "Immm", "property": "electric field gradients and quadrupole couplings", "method": {"name": "r²SCAN", "program": "our DFT code", "known_error": "In our tests on 74 crystals, 83 quadrupole couplings of various elements lay typically 10% from the measured ones, and within 25% four times in five, though small ones can be far off."}, "notes": ["The gradients are for atoms at rest. Vzz is the tensor's principal value of largest size. A coupling is the size of eQVzz/h, for the isotope's tabulated quadrupole moment Q (Stone, IAEA, INDC(NDS)-0833, 2021). A site's number counts its element's sites in the structure's order.", "The gradient at Ni is less sure than the known error says. In our repeats of gradients over 0.3 × 10²¹ V/m² that passed our other checks, our DFT code's and VASP's sizes differed by over a quarter at 17 of 48 sites of Ni and 12 of 44 of Ir, against 4% of all others."], "caution": "Some of these results are doubtful; see the notes after them.", "values": {"sites": {"Ti1": {"Vzz_1e21_V_per_m2": 0.55, "asymmetry": 0.97, "isotope": "49Ti", "quadrupole_coupling_size_MHz": 3.26, "highest_NQR_line_MHz": 0.627}, "Ti2": {"Vzz_1e21_V_per_m2": -3.98, "asymmetry": 0.16, "Vzz_axis": "along c (towards a neighbouring Ti)", "isotope": "49Ti", "quadrupole_coupling_size_MHz": 23.7, "highest_NQR_line_MHz": 5.08}, "Ni": {"Vzz_1e21_V_per_m2": 0.54, "asymmetry": 0.77, "isotope": "61Ni", "quadrupole_coupling_size_MHz": 2.12, "highest_NQR_line_MHz": 1.16}, "P1": {"Vzz_1e21_V_per_m2": 1.89, "asymmetry": 0.68}, "P2": {"Vzz_1e21_V_per_m2": 2.58, "asymmetry": 0.24}}}, "structure": {"cell": {"a": 3.52, "b": 6.475, "c": 11.914}, "sites": [["Ti", "2a", 0, 0, 0], ["Ti", "4j", 0.5, 0, 0.3872], ["Ni", "8l", 0, 0.3036, 0.3242], ["P", "4h", 0, 0.2123, 0.5], ["P", "4i", 0, 0, 0.2227]], "relaxed_in": "r²SCAN", "starting_structure": "a calculated one from the Alexandria database"}, "ground_state": {"method": "r²SCAN", "program": "our DFT code", "energy_above_hull_meV_per_atom": 45, "magnetic_order": "none"}, "notes_on_the_results": {"notes": ["At Ni, P1 and P2, a coarser mesh of k-points may change the gradient by up to a quarter, or by 0.04 × 10²¹ V/m² where it is small.", "Where the asymmetry is near 1, Vzz's sign and axis say little.", "The remaining notes are on the crystal's structure and ground state.", "The crystal lies 45 meV per atom above another structure of this formula, one from OQMD in space group Pm."]}, "run_times": {"this_property": ["Our DFT code, r²SCAN single point with electric field gradients, 2 runs (11 atoms): 6 s (768 k-points) and 32 s (1,536 k-points) on 16 vCPUs."]}}